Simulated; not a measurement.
{"formula": "Ni5Ru", "space_group": "Pmmn", "property": "magnetocrystalline anisotropy and orbital moments", "method": {"name": "r²SCAN with spin–orbit coupling, in the projected form, by second variation, summed by tetrahedra, without the spins' canting", "program": "dft", "known_error": "On 20 ferromagnetic metals in our tests, given their measured structures and orders, it had the measured easy direction for 16 and the anisotropy constant within a factor of two for 10, but another order can reverse its sign. r²SCAN has no unique form for spins that can tilt. On 60 random magnets with small cells, in the DFT code but with smearing, older PAW data and coarser k-meshes, the spin–orbit part in its multicollinear form, which we trust less, differed from the projected form's by a median of 21%, and had the other sign for 6."}, "notes": ["The anisotropy is for 0 K, and includes the dipolar energy. We haven't tested the orbital moments against measurements.", "An element's sites are numbered as they come in the structure.", "The remaining notes are on the crystal's structure and ground state.", "r²SCAN can give a metal moments that are too large, or that the real one lacks, and can choose the wrong order."], "caution": "Some of these results are doubtful; see the notes after them.", "values": {"anisotropy_constant_MJ_per_m3": 0.04, "anisotropy_energy_meV_per_magnetic_atom": 0.0028, "easy_axis": "c", "hard_axis": "b", "direction_is_clear_of_the_k_point_error": false, "spin_magnetisation_T": 0.99, "orbital_moments_μB": {"spins along c": {"Ni1": 0.057, "Ni2": 0.051, "Ni3": 0.057, "Ru": 0.053}, "spins along a": {"Ni1": 0.05, "Ni2": 0.051, "Ni3": 0.059, "Ru": 0.055}}}, "structure": {"origin_choice": 2, "cell": {"a": 3.563, "b": 7.527, "c": 5.033}, "sites": [["Ni", "2a", 0.25, 0.25, 0.1258], ["Ni", "4e", 0.25, 0.5834, 0.6303], ["Ni", "4e", 0.25, 0.5842, 0.1202], ["Ru", "2a", 0.25, 0.25, 0.6254]], "relaxed_in": "r²SCAN", "starting_structure": "a calculated one from the Alexandria database"}, "ground_state": {"method": "r²SCAN", "program": "dft", "energy_above_hull_meV_per_atom": 60, "magnetic_order": "ferromagnetic"}, "notes_on_the_results": {"notes": ["Spin–orbit coupling is added to the collinear state by second variation. In r²SCAN the spin moments within atomic spheres are Ni1 0.94, Ni2 0.89, Ni3 0.88, Ru 1.57 μB. The magnetic atoms are taken to be those of Ni1, Ni2, Ni3 and Ru.", "The easiest direction comes out as c. Spins along a cost 0.0028 meV per magnetic atom more, and along b, the hardest, 0.0365. The barrier between the first two is K = 0.040 MJ/m³, to within about 0.039 from the k-points and how they are summed. K is too near its error, so which direction is easier isn't settled.", "In meV per magnetic atom, the energy along a less that along c is made of +0.0082 from spin–orbit coupling in second variation with smearing, −0.0054 from removing the smearing and +0.0000 from the dipolar fields between the atoms (without a sample's shape). Half the change in each element's spin–orbit energy is Ni +0.0344, Ru −0.0261. That splits what two elements cause together equally between them, and would add up to the first part if second order were exact. The shares leave out what removing the smearing adds, so they are at best a rough guide to which element causes the anisotropy.", "Orbital moments are means over a site's atoms, projected on orthogonalised (Löwdin) atomic orbitals, in second variation, and positive where parallel to the atom's spin.", "The anisotropy field 2|K|/M would be 0.102 T and the hardness 0.23, but no field, magnetic hardness or energy product is given as a value, since K's sign isn't settled.", "The elements' parts nearly cancel, so second variation may be far off a self-consistent result.", "The dipolar part is summed over the spin density of the run without spin–orbit coupling. It leaves out each atom's field on itself, taking an atom to be all the points that lie nearest to it.", "In its projected form, r²SCAN sees the spin density only along the direction that is being tested, so a tilt of the spins away from that direction has no exchange field. Symmetry lets the spins cant when they lie along some of these directions. The projected form leaves out the energy of that canting, which can exceed the whole anisotropy, and reverse its sign.", "The finest k-mesh has 2,880 points. The directions' energies are summed on it by tetrahedra, which have no smearing but converge more slowly with the k-mesh. The density, the spin and orbital moments and the elements' shares have a Gaussian smearing of 0.1 eV. The PAW data and the cutoff, of 528 eV, are the defaults of the DFT code.", "The remaining notes are on the crystal's structure and ground state.", "The ground state leaves out spin–orbit coupling, which is strong on Ru, and can change or remove the moments, and with them the order and any gap."]}, "run_times": {"this_property": ["r²SCAN single point (12 atoms, 360 k-points, spin-polarised): 24 s on 8 vCPUs (Intel Xeon).", "NumPy and SciPy, dipolar sum over the spin density: 4 s on 8 vCPUs (Intel Xeon).", "r²SCAN single point with force-theorem magnetic anisotropy, continued from the converged state (12 atoms, 360 k-points, 2,880-point k-mesh for the non-self-consistent bands, spin-polarised): 4.0 min on 8 vCPUs (Intel Xeon).", "Together these used 36 vCPU-minutes."]}}